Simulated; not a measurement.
{"title": "On LaF₃(0001), one La atom takes 1 py", "sort": "ligand addition", "process": "A model of a step in thermal atomic layer etching. Materials and reagents are varied systematically, so this pair needn't be a known or workable etch.", "surface": "LaF₃(0001). The reacting atom is one of the top La atoms, chosen for its low coordination. It starts with 9 F as neighbours, of which no F is terminal.", "notation": "Each energy is that of its equation's right side less the left, so it's negative where energy is released. What isn't in square brackets is a gas. py is pyridine.", "series": [{"series": "On fluorides and fluorinated surfaces, a metal atom takes 1 py", "what_changes": "the surface", "here": "LaF₃(0001)"}, {"series": "On LaF₃(0001), one La atom takes 1 of a neutral base", "what_changes": "the ligand", "here": "py"}, {"series": "On LaF₃(0001), one La atom takes one py after another", "what_changes": "their number", "here": 1}], "method": {"slab": "The slab was cut from the crystal, at r²SCAN+rVV10's lattice, as a stoichiometric and nonpolar one whose ending the learned potential PET-MAD chose. Both its sides were relaxed in r²SCAN+rVV10 before its lowest atoms were held. For this record DFT relaxed all but the 24 held atoms of the slab's 108 (La₂₇F₈₁), in a periodic cell of 12.39 by 12.39 Å at 60° (1.33 nm²) that is 30 Å high.", "dft": "Plane-wave PAW DFT in our DFT code, with a cutoff of 570 eV (around which the plane waves fade out), the Γ point alone, Gaussian smearing of 0.02 eV and a dipole correction. Each gas is one molecule in a box, at the same cutoff. Structures were converged on r²SCAN+rVV10's own forces, to 0.03 eV/Å unless a doubt says otherwise, by our optimiser, in which a learned potential only chooses the next point. Each energy is then a single point with a search for lower electronic states, magnetic ones included. The values in HSE06-D3(BJ), rev-vdW-DF2, RPBE and ωB97M-V are such single points on r²SCAN+rVV10's structures, and not those methods' own minima or saddles. RPBE has no dispersion term, so can put a state that dispersion binds, as it does a large adsorbed molecule, far too high.", "search": "Each changed surface was searched with the potential PET-MAD-S 1.6, learned from r²SCAN without spin, with D3(BJ) added, in 144 to 480 relaxations from random starts, short hot dynamics, ligands placed anew and hops of anions. Only forms in which every ligand is whole and bonded to the reacting atom, and no other metal atom has moved by over 1.6 Å, were counted. Those counts include a deeper search, from new starts and with more moves of anions, for the surface without its La atom and 3 F. The vacancy was also searched without the limit on moves, which gained 0.1 eV at most. Molecules' shapes and spins were searched with the learned potential OrbMol-v2. DFT relaxed the lowest one or few of each, and its own lowest is given. A lower form may exist.", "crystal": "The bulk crystal is LaF₃ in the space group P-3c1, relaxed in r²SCAN+rVV10, with a 4×4×3 mesh of k-points."}, "known_errors": ["This sort of step hasn't been checked against measurements on surfaces.", "A search with twice the effort and another seed led DFT to a form of one of the changed surfaces over 0.1 eV lower in 11 of 46 repeated cases (by up to 1.33 eV). Those repeats were made without any deeper search. On halides, slabs with 1.5 to 2.1 times the atoms changed 12 cases' energies by 0.076 eV on average (2.1% of their mean size), and by at most 0.22. VASP, on the same structures and where it found the same total moments, changed 26 cases' energies by 0.035 eV on average (1.3% of their mean size), and by at most 0.18. A finer k-mesh changed 24 cases' energies by 0.007 eV on average (0.2% of their mean size), and by at most 0.08.", "With two or more ligands on the atom, one search alone can miss a far lower form. ", "Molecules and crystals passed our check of the changes between like cases, against measured or tabulated enthalpies, which include the vibrations that these energies lack. r²SCAN+rVV10's mean errors, with their shares of the enthalpies' mean size, were 0.17 eV (5%) for 19 sublimations of halides, 0.10 eV (9%) for 13 gaseous dimers and adducts, 0.31 eV (33%) for 9 gas reactions that each exchange two to four F for Cl (half of it from InF₃ alone) and 0.33 eV (35%) for 4 reactions that form gaseous acetylacetonates. In the first two groups its values mostly lie above the enthalpies. On r²SCAN+rVV10's structures the four shares were 4, 8, 50 and 52% in HSE06-D3(BJ); 11, 10, 39 and 46% in rev-vdW-DF2; 43, 42, 41 and 53% in RPBE; 4, 5, 35 and 24% in ωB97M-V.", "Energies are electronic ones, extrapolated to no smearing, with no zero-point, thermal or entropy terms and no spin–orbit coupling. They hold for this slab and coverage, and the slab's size wasn't varied for this case.", "These are differences between minima. No barrier was calculated, nor any decomposition of the ligands, and each gas is the one written molecule, though some would condense or form larger ones."], "values": [{"quantity": "energy to take up the last ligand", "definition": "[the starting surface] + pyridine → [the surface with 1 py on its La atom]", "eV": {"r²SCAN+rVV10": -0.94, "HSE06-D3(BJ)": -0.98, "rev-vdW-DF2": -0.84, "RPBE": -0.19, "ωB97M-V": -0.96}, "agreement": "The 4 methods with dispersion agree on the sign, and span 0.14 eV, or 15% of r²SCAN+rVV10's value. RPBE, without dispersion, has the same sign as r²SCAN+rVV10."}, {"quantity": "energy for the atom to leave with its ligands", "definition": "[the surface with 1 py on its La atom] → [the surface without its La atom and 3 F] + LaF₃(py)", "eV": {"r²SCAN+rVV10": 6.19, "HSE06-D3(BJ)": 5.76, "rev-vdW-DF2": 5.13, "RPBE": 2.42, "ωB97M-V": 6.36}, "agreement": "The 4 methods with dispersion agree on the sign, and span 1.23 eV, or 20% of r²SCAN+rVV10's value. RPBE, without dispersion, has the same sign as r²SCAN+rVV10."}, {"quantity": "energy for the atom to leave as its plain halide", "definition": "[the starting surface] → [the surface without its La atom and 3 F] + LaF₃", "eV": {"r²SCAN+rVV10": 6.3, "HSE06-D3(BJ)": 5.88, "rev-vdW-DF2": 5.32, "RPBE": 3.04, "ωB97M-V": 6.5}, "agreement": "The 4 methods with dispersion agree on the sign, and span 1.18 eV, or 19% of r²SCAN+rVV10's value. RPBE, without dispersion, has the same sign as r²SCAN+rVV10."}, {"quantity": "energy of the whole removal from this site", "definition": "[the starting surface] + pyridine → [the surface without its La atom and 3 F] + LaF₃(py)", "eV": {"r²SCAN+rVV10": 5.24, "HSE06-D3(BJ)": 4.78, "rev-vdW-DF2": 4.29, "RPBE": 2.24, "ωB97M-V": 5.4}, "agreement": "The 4 methods with dispersion agree on the sign, and span 1.11 eV, or 21% of r²SCAN+rVV10's value. RPBE, without dispersion, has the same sign as r²SCAN+rVV10."}, {"quantity": "energy of the whole removal from the bulk crystal", "definition": "[one La atom's share of the bulk crystal] + pyridine → LaF₃(py)", "eV": {"r²SCAN+rVV10": 3.51, "HSE06-D3(BJ)": 3.31, "rev-vdW-DF2": 2.9, "RPBE": 1.57, "ωB97M-V": 3.63}, "agreement": "The 4 methods with dispersion agree on the sign, and span 0.73 eV, or 21% of r²SCAN+rVV10's value. RPBE, without dispersion, has the same sign as r²SCAN+rVV10."}], "states": {"about": "All of these are r²SCAN+rVV10's, unless a key names another method. An atom's number is its place in the cell, and a bonded neighbour is any atom within about 1.3 times the sum of the covalent radii. A slab's gap and edges are those of the whole thin slab at its k-points, surface states and underside included, so they aren't the material's own. Where a molecule has no bound empty level, its LUMO is a state of its box. The dipole is the whole cell's, and is positive where its positive end is on top. Numbers differ from state to state. Positions are those of the reacting atom, its ligands and their bonded neighbours, or of the atoms around a vacancy, with the vacuum along +z.", "each": [{"state": "the starting surface", "formula": "La₂₇F₈₁", "bonded_neighbours_Å": {"La27": "9 F at 2.37 to 2.97"}, "bonds_that_tie_it_to_the_surface_Å": {"La27": [2.37, 2.41, 2.42, 2.43, 2.48, 2.49, 2.51, 2.59, 2.97]}, "bader_charges_e": {"La27": 2.39}, "gap_eV": {"r²SCAN+rVV10": 6.93, "HSE06-D3(BJ)": 9.03}, "band_edges_from_the_vacuum_eV": {"r²SCAN+rVV10": {"highest_filled": -8.97, "lowest_empty": -2.04}, "HSE06-D3(BJ)": {"highest_filled": -10.04, "lowest_empty": -1.01}}, "dipole_e_Å": 0.01, "positions_Å": "La27 4.07 2.27 14.47; F65 6.55 1.16 13.26; F75 4.26 2.13 12.07; F83 3.93 4.47 13.26; F84 1.91 1.52 13.26; F85 4.13 0.00 13.67; F86 2.06 3.58 15.10; F87 6.19 3.58 14.66; F98 5.65 0.96 15.67; F99 2.54 0.83 15.67"}, {"state": "the surface with 1 py on its La atom", "formula": "La₂₇C₅H₅NF₈₁", "other_starts_relaxed_by_dft_lie_higher_by_eV": [0.01, 0.01], "bonded_neighbours_Å": {"La27": "9 F at 2.41 to 3.00, N109 2.71"}, "bonds_that_tie_it_to_the_surface_Å": {"La27": [2.41, 2.42, 2.45, 2.49, 2.49, 2.5, 2.54, 2.68, 3.0]}, "ligands'_bonds_to_metal_atoms_Å": ["py: N109–La27 2.71"], "rise_from_its_starting_place_Å": 0.09, "bader_charges_e": {"La27": 2.38, "N109": -1.3, "sum over the ligands": 0.07}, "gap_eV": {"r²SCAN+rVV10": 4.99, "HSE06-D3(BJ)": 5.8}, "band_edges_from_the_vacuum_eV": {"r²SCAN+rVV10": {"highest_filled": -6.92, "lowest_empty": -1.93}, "HSE06-D3(BJ)": {"highest_filled": -7.33, "lowest_empty": -1.53}}, "dipole_e_Å": 0.63, "positions_Å": "La27 4.08 2.28 14.57; F65 6.55 1.19 13.25; F75 4.24 2.12 12.07; F83 3.98 4.48 13.30; F84 1.88 1.48 13.28; F85 4.12 0.02 13.72; F86 2.02 3.60 15.06; F87 6.20 3.59 14.72; F98 5.75 0.93 15.67; F99 2.47 0.83 15.71; N109 4.16 2.94 17.19; C110 5.28 3.41 17.75; C111 5.34 3.87 19.05; C112 4.18 3.84 19.82; C113 3.02 3.34 19.25; C114 3.05 2.90 17.93; H115 6.16 3.42 17.12; H116 6.27 4.24 19.45; H117 4.18 4.20 20.84; H118 2.09 3.30 19.80; H119 2.17 2.50 17.45"}, {"state": "pyridine", "formula": "C₅H₅N", "bader_charges_e": {"N1": -1.24}}, {"state": "the surface without its La atom and 3 F", "formula": "La₂₆F₇₈", "other_starts_relaxed_by_dft_lie_higher_by_eV": [0.05, 0.15], "bonded_neighbours_Å": {"F82": "La15 2.37, La26 2.47, La14 2.67", "F73": "La25 2.37, La26 2.58, La24 2.66", "F81": "La5 2.45, La24 2.46, La22 2.61", "F94": "La7 2.43, La19 2.55, La25 2.61", "F84": "La19 2.33, La22 2.37", "F83": "La7 2.31, La14 2.42", "F95": "La14 2.32, La15 2.37", "La15": "8 F at 2.37 to 2.96"}, "gap_eV": {"r²SCAN+rVV10": 6.39, "HSE06-D3(BJ)": 8.53}, "dipole_e_Å": 0.2, "positions_Å": "La15 0.14 2.26 14.46; F73 4.30 2.24 11.92; F81 4.04 4.77 13.41; F82 2.01 1.29 13.35; F83 4.10 -0.75 15.29; F84 -5.83 3.83 15.07; F94 6.53 1.07 13.49; F95 1.17 0.60 15.81"}, {"state": "LaF₃(py)", "formula": "LaC₅H₅NF₃", "bonded_neighbours_Å": {"La1": "F3 2.13, F4 2.13, F2 2.15, N5 2.68"}, "bader_charges_e": {"La1": 2.24, "F2": -0.78, "F3": -0.77, "F4": -0.77, "N5": -1.33}, "homo_lumo_gap_eV": {"r²SCAN+rVV10": 4.79, "HSE06-D3(BJ)": 5.8}, "positions_Å": "La1 8.03 11.15 10.37; F2 10.03 11.01 11.15; F3 6.44 10.43 11.59; F4 7.57 12.80 9.10; N5 8.76 9.11 8.79; C6 10.03 8.70 8.97; C7 10.58 7.65 8.24; C8 9.79 7.00 7.31; C9 8.48 7.42 7.12; C10 8.01 8.47 7.88; H11 10.60 9.24 9.71; H12 11.61 7.36 8.42; H13 10.20 6.18 6.73; H14 7.84 6.94 6.40; H15 6.99 8.83 7.76"}, {"state": "LaF₃", "formula": "LaF₃", "bonded_neighbours_Å": {"La1": "F2 2.10, F3 2.10, F4 2.10"}, "bader_charges_e": {"La1": 2.24, "F4": -0.75}}]}, "run_times": ["r²SCAN+rVV10 relaxation in our DFT code, with the learned potential PET-MAD choosing the steps, 10 runs (104 to 119 atoms): 36 to 334 s each on 16 vCPUs (AMD EPYC, Intel Xeon).", "r²SCAN+rVV10 single point in our DFT code, with a search for lower electronic states, 10 runs (104 to 119 atoms): 54 to 604 s each on 16 vCPUs (AMD EPYC, Intel Xeon).", "search for low forms with the learned potential PET-MAD and D3(BJ), 5 runs (104 to 119 atoms): 1,548 to 3,701 s each on 16 vCPUs (AMD EPYC, Intel Xeon).", "search for low forms with the learned potential PET-MAD and D3(BJ) (108 atoms): 1,878 s on 32 vCPUs (AMD EPYC).", "rev-vdW-DF2 single point in our DFT code, with a search for lower electronic states, 4 runs (104 to 119 atoms): 42 to 107 s each on 16 vCPUs (AMD EPYC).", "RPBE single point in our DFT code, with a search for lower electronic states, 4 runs (104 to 119 atoms): 34 to 96 s each on 16 vCPUs (AMD EPYC, Intel Xeon).", "HSE06-D3(BJ) single point in our DFT code, with a search for lower electronic states, 2 runs (104 to 108 atoms): 15 to 16 s each on one H100.", "ωB97M-V single point in our DFT code, with a search for lower electronic states, 3 runs (104 to 108 atoms): 33 to 36 s each on one H200.", "HSE06-D3(BJ) single point in our DFT code, with a search for lower electronic states (119 atoms): 783 s on 16 vCPUs (Intel Xeon).", "ωB97M-V single point in our DFT code, with a search for lower electronic states (119 atoms): 1,490 s on 16 vCPUs (AMD EPYC).", "search for a molecule's low forms with the learned potential OrbMol-v2, 3 runs (4 to 15 atoms): 17 to 68 s each on 8 vCPUs (AMD EPYC, Intel Xeon).", "r²SCAN+rVV10 relaxation of a molecule in our DFT code, with the learned potential OrbMol-v2 choosing the steps, 3 runs (4 to 15 atoms): 30 to 208 s each on 16 vCPUs (AMD EPYC).", "r²SCAN+rVV10 single point of a molecule in our DFT code, with a search for lower electronic states, 2 runs (4 to 11 atoms): 30 to 74 s each on 8 vCPUs (AMD EPYC).", "rev-vdW-DF2 single point of a molecule in our DFT code, with a search for lower electronic states, 2 runs (4 to 11 atoms): 22 to 30 s each on 8 vCPUs (AMD EPYC).", "RPBE single point of a molecule in our DFT code, with a search for lower electronic states, 2 runs (4 to 11 atoms): 13 to 16 s each on 8 vCPUs (AMD EPYC).", "HSE06-D3(BJ) single point of a molecule in our DFT code, with a search for lower electronic states, 2 runs (4 to 11 atoms): 27 to 37 s each on 8 vCPUs (AMD EPYC).", "ωB97M-V single point of a molecule in our DFT code, with a search for lower electronic states, 2 runs (4 to 11 atoms): 84 to 92 s each on 8 vCPUs (AMD EPYC).", "r²SCAN+rVV10 single point of a molecule in our DFT code, with a search for lower electronic states (15 atoms): 86 s on 16 vCPUs (AMD EPYC).", "rev-vdW-DF2 single point of a molecule in our DFT code, with a search for lower electronic states (15 atoms): 86 s on 16 vCPUs (Intel Xeon).", "RPBE single point of a molecule in our DFT code, with a search for lower electronic states (15 atoms): 26 s on 16 vCPUs (AMD EPYC).", "HSE06-D3(BJ) single point of a molecule in our DFT code, with a search for lower electronic states (15 atoms): 54 s on 16 vCPUs (AMD EPYC).", "ωB97M-V single point of a molecule in our DFT code, with a search for lower electronic states (15 atoms): 510 s on 16 vCPUs (Intel Xeon).", "HSE06-D3(BJ) single point in our DFT code, with a search for lower electronic states (104 atoms): 16 s on one H200.", "r²SCAN+rVV10 single point of the bulk crystal in our DFT code, with a search for lower electronic states (24 atoms): 11 s on 16 vCPUs (AMD EPYC).", "rev-vdW-DF2 single point of the bulk crystal in our DFT code, with a search for lower electronic states (24 atoms): 9 s on 16 vCPUs (AMD EPYC).", "RPBE single point of the bulk crystal in our DFT code, with a search for lower electronic states (24 atoms): 9 s on 16 vCPUs (AMD EPYC).", "HSE06-D3(BJ) single point of the bulk crystal in our DFT code, with a search for lower electronic states (24 atoms): 364 s on 16 vCPUs (AMD EPYC).", "ωB97M-V single point of the bulk crystal in our DFT code, with a search for lower electronic states (24 atoms): 36 s on one H200."]}